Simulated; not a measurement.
{"material": "amorphous SiO₂/largely crystalline HfO₂ with an oxide layer of 50% Ac and 50% Hg", "family": "dipole layers between amorphous silica and largely crystalline hafnia", "design": {"dopant": "Hg", "codopant": "Ac", "share": 50}, "added_cations_1e14_per_cm2": {"Ac": 3.63, "Hg": 3.63}, "method": "Learned potentials made this structure. NEP89 quenched the two films, and PET-MAD relaxed them, and then, with every mass set to 25 u, melted the middle of the stack at 5000 K, held it at 3200 K for 4.5 ps, cooled it to 1400 K in 9 ps and then to 100 K, and relaxed it. r²SCAN at 500 eV (PAW, Γ point, dipole correction) then relaxed it for up to 12 steps, towards 0.12 eV/Å. Atoms tagged 0 stayed where the potentials put them, and those tagged 2 moved as one body. The undoped stacks' and crystalline oxides' values were calculated beforehand in the DFT code, with the same PAW files. A threshold shift is the vacuum step of a blank, which is the same stack with a layer of HfO₂, less this stack's.", "check_against_measurements": "This method missed its check: for six elements, differences between mean shifts were 0.32 V off, where 0.25 was allowed and predicting no change gives 0.44. That supports a large change's direction, and not its size. The other quantities are unchecked. No measured shift was compared for Ac. No measured shift was compared for Hg.", "limits": "There is no silicon channel, gate metal or fixed charge, and the layer was put at the interface by hand. The potentials have no explicit long-range electrostatics. PET-MAD's energies favour large dipoles more than r²SCAN's do, so it probably exaggerates differences between layers. The slab's free faces can set its gap. The melt's height is fixed by an assumed volume for each oxide, which the added thickness mostly repeats.", "note": "This is one small glass. Its step scatters from glass to glass by 0.6 to 1.2 V, depending on the layer, so only the mean of many is a prediction. A state's shares are as the DFT code divides it among the atoms, and another division would give other shares.", "zero_of_the_shifts": "The blank only adds HfO₂ to HfO₂, which should shift nothing, yet its vacuum step lies 0.26 ± 0.05 V from that of the stack with no layer, for an unknown cause. So the zero of these shifts is unsure by about that much, and those from the blank were mostly more negative than the measured ones.", "r2SCAN": {"vacuum_step_hafnia_less_silica_eV": -1.532, "slab_gap_eV": 0.98, "highest_filled_state_shares": {"O": 0.94, "Si": 0.06, "Hf": 0.0, "Hg": 0.0, "Ac": 0.0}, "lowest_empty_state_shares": {"O": 0.51, "Si": 0.03, "Hf": 0.01, "Hg": 0.43, "Ac": 0.02}, "threshold_shift_V": 0.242, "largest_force_left_eV_per_angstrom": 0.202, "dopants": {"Ac": {"effective_coordination_number": 6.16, "oxygen_bond_angstrom": 2.551, "share_of_its_oxygens_on_Si": 0.33, "share_of_its_oxygens_on_Hf": 0.71}, "Hg": {"effective_coordination_number": 2.64, "oxygen_bond_angstrom": 2.147, "share_of_its_oxygens_on_Si": 0.55, "share_of_its_oxygens_on_Hf": 0.36}}, "Si_O_Si_bridges": 42, "oxygens_on_one_Si": 12, "O_O_bonds": 0}, "structure_from_the_learned_potentials": {"cell_angstrom": [10.5, 10.5, 29.0], "elements": "O O O Si O Si Si Si Si O O O Si O O Si O O Si O Si O O Si O Si O Si O Si O O O O O Si O O Si O Si O O O O O O Si O O O O O O O Si O Si Si Si Si O Si O O O O O Si O O O O Hf O Hf Hf O O O O O O O O O Hf Hf O O O Hf O Hf O O O O Hf O Hf O O O Hf O Hf Hf O O O O Hf Hf Hf O Hf Hf O Hf O O O Hf Hf Hf O O O Hf O Hf O O O O O O O O Hf O O O O O O O Hg Hg O Ac Ac O O O Hg Ac O Ac O Hg", "tags": "101001111001011111000011000010001111110101010010000100011110101101010100221221221222211121211122222122112111212212211112111122121221112121111222111111111111111111", "positions_angstrom": [[3.142, 5.414, 9.822], [8.64, 5.703, 7.451], [2.172, 9.787, 9.035], [5.654, 4.928, 6.641], [6.681, 10.021, 8.75], [5.884, 0.967, 9.069], [9.076, 4.273, 15.574], [3.635, 6.451, 10.959], [1.768, 4.89, 9.154], [6.353, 4.644, 8.087], [8.553, 8.902, 7.332], [8.877, 3.556, 17.01], [1.719, 0.686, 8.432], [8.067, 0.722, 11.936], [7.015, 6.897, 12.94], [9.169, 10.081, 11.569], [4.578, 0.788, 9.908], [0.27, 2.592, 12.19], [2.967, 1.622, 5.862], [2.766, 3.223, 5.552], [8.082, 9.222, 8.83], [2.188, 3.916, 7.92], [10.388, 5.204, 15.537], [1.45, 2.588, 11.002], [8.873, 7.211, 5.303], [7.969, 4.474, 8.297], [9.904, 9.843, 5.291], [2.728, 4.519, 6.505], [9.986, 5.086, 12.814], [0.227, 0.651, 5.832], [0.451, 7.987, 6.673], [4.494, 1.259, 5.369], [3.273, 6.138, 12.47], [9.137, 9.774, 9.94], [8.416, 4.586, 9.818], [3.122, 8.518, 9.097], [1.328, 1.566, 9.764], [7.367, 7.803, 9.422], [8.563, 2.838, 5.91], [4.182, 0.974, 13.829], [8.208, 5.837, 5.88], [7.014, 1.92, 9.868], [2.876, 1.287, 7.457], [2.876, 2.412, 11.837], [8.455, 3.114, 7.523], [5.592, 3.574, 5.775], [9.244, 3.122, 14.388], [9.53, 8.482, 6.119], [0.432, 0.506, 7.448], [6.58, 5.996, 5.832], [1.726, 0.815, 5.17], [2.855, 7.854, 10.57], [4.114, 5.325, 6.766], [0.811, 6.047, 8.459], [7.326, 1.817, 5.494], [6.929, 8.508, 12.638], [6.04, 8.941, 11.361], [4.258, 2.247, 12.764], [5.848, 8.064, 9.993], [1.43, 6.865, 7.207], [7.2, 2.018, 11.458], [1.761, 5.754, 6.056], [9.531, 3.544, 12.803], [1.133, 4.052, 10.375], [8.563, 4.352, 5.224], [5.237, 6.647, 10.596], [5.712, 1.647, 7.608], [4.723, 8.586, 8.971], [5.797, 2.002, 6.037], [6.457, 9.344, 13.909], [2.737, 7.598, 7.837], [9.898, 2.016, 5.528], [8.164, 2.85, 22.016], [9.637, 9.849, 23.401], [9.165, 6.543, 18.587], [9.639, 2.849, 23.401], [1.8, 8.099, 22.298], [6.83, 8.067, 20.141], [0.433, 4.597, 23.768], [2.913, 6.349, 22.013], [1.444, 6.022, 18.011], [5.634, 6.351, 21.819], [8.492, 1.101, 23.829], [3.241, 4.599, 23.827], [8.162, 6.352, 22.017], [6.474, 9.651, 17.965], [5.429, 2.76, 19.659], [2.915, 4.553, 18.208], [0.432, 8.1, 23.772], [6.806, 4.673, 20.211], [5.633, 9.85, 21.82], [5.55, 9.758, 19.738], [4.277, 0.91, 19.589], [0.343, 6.199, 19.638], [0.386, 2.849, 21.813], [5.681, 1.099, 23.776], [2.915, 2.85, 22.013], [8.492, 8.102, 23.83], [4.387, 2.848, 23.403], [6.753, 1.09, 20.148], [7.05, 1.101, 22.305], [3.24, 1.1, 23.826], [1.589, 2.787, 18.163], [4.294, 4.495, 19.784], [7.052, 4.6, 22.303], [0.137, 10.237, 12.169], [5.265, 6.403, 19.606], [0.294, 9.964, 19.647], [0.384, 9.848, 21.814], [4.112, 2.729, 17.801], [0.384, 6.35, 21.814], [8.493, 4.602, 23.828], [7.867, 8.069, 18.09], [7.048, 8.101, 22.306], [1.802, 4.598, 22.298], [1.619, 1.102, 20.193], [3.782, 2.475, 15.647], [2.77, 1.117, 18.299], [3.573, 0.423, 16.49], [4.384, 9.849, 23.404], [1.091, 8.07, 20.088], [1.56, 9.995, 18.1], [1.624, 4.594, 20.159], [7.972, 4.738, 18.552], [1.801, 1.1, 22.297], [9.638, 6.35, 23.401], [9.223, 9.373, 18.653], [5.682, 4.599, 23.773], [6.115, 1.216, 15.868], [4.385, 6.348, 23.403], [5.636, 2.849, 21.819], [5.156, 10.218, 15.149], [4.271, 8.238, 19.525], [9.569, 4.37, 19.724], [3.24, 8.099, 23.825], [8.27, 8.18, 16.176], [0.432, 1.1, 23.769], [9.694, 1.31, 19.273], [6.763, 3.068, 18.256], [1.923, 2.204, 15.004], [0.343, 2.823, 19.738], [2.912, 9.85, 22.014], [8.161, 9.85, 22.017], [5.68, 8.099, 23.778], [8.546, 8.759, 12.348], [4.183, 3.46, 13.86], [1.488, 7.293, 14.947], [4.072, 6.186, 17.952], [7.648, 5.73, 11.293], [6.15, 6.7, 15.518], [6.668, 6.292, 18.101], [7.919, 1.126, 17.543], [2.692, 7.955, 17.084], [3.094, 4.351, 16.138], [7.857, 5.364, 15.295], [8.122, 3.24, 12.041], [2.514, 8.729, 13.251], [9.534, 7.21, 14.463], [5.728, 2.23, 12.113], [1.945, 4.953, 14.112], [4.75, 8.243, 15.782], [1.219, 0.703, 13.753]]}, "structure_after_r2SCAN": {"cell_angstrom": [10.5, 10.5, 29.0], "elements": "O O O Si O Si Si Si Si O O O Si O O Si O O Si O Si O O Si O Si O Si O Si O O O O O Si O O Si O Si O O O O O O Si O O O O O O O Si O Si Si Si Si O Si O O O O O Si O O O O Hf O Hf Hf O O O O O O O O O Hf Hf O O O Hf O Hf O O O O Hf O Hf O O O Hf O Hf Hf O O O O Hf Hf Hf O Hf Hf O Hf O O O Hf Hf Hf O O O Hf O Hf O O O O O O O O Hf O O O O O O O Hg Hg O Ac Ac O O O Hg Ac O Ac O Hg", "tags": "101001111001011111000011000010001111110101010010000100011110101101010100221221221222211121211122222122112111212212211112111122121221112121111222111111111111111111", "positions_angstrom": [[3.192, 5.451, 9.664], [8.64, 5.703, 7.451], [2.155, 9.783, 9.086], [5.654, 4.928, 6.641], [6.681, 10.021, 8.75], [5.82, 0.941, 9.059], [9.086, 4.005, 15.473], [3.747, 6.33, 10.873], [1.777, 4.892, 9.129], [6.353, 4.644, 8.087], [8.553, 8.902, 7.332], [8.892, 3.244, 16.89], [1.719, 0.686, 8.432], [8.172, 0.651, 11.917], [6.957, 6.846, 12.916], [9.193, 9.962, 11.541], [4.501, 0.73, 9.857], [0.169, 2.523, 12.048], [2.967, 1.622, 5.862], [2.766, 3.223, 5.552], [8.082, 9.222, 8.83], [2.188, 3.916, 7.92], [10.39, 4.952, 15.364], [1.387, 2.544, 10.923], [8.873, 7.211, 5.303], [7.969, 4.474, 8.297], [9.904, 9.843, 5.291], [2.728, 4.519, 6.505], [9.816, 4.956, 12.68], [0.227, 0.651, 5.832], [0.451, 7.987, 6.673], [4.494, 1.259, 5.369], [3.344, 5.883, 12.333], [9.188, 9.713, 9.919], [8.44, 4.551, 9.813], [3.129, 8.535, 9.08], [1.19, 1.57, 9.683], [7.392, 7.798, 9.406], [8.563, 2.838, 5.91], [3.899, 0.433, 13.511], [8.208, 5.837, 5.88], [6.96, 1.85, 9.875], [2.876, 1.287, 7.457], [2.772, 2.22, 11.743], [8.455, 3.114, 7.523], [5.592, 3.574, 5.775], [9.242, 2.888, 14.249], [9.53, 8.482, 6.119], [0.432, 0.506, 7.448], [6.58, 5.996, 5.832], [1.726, 0.815, 5.17], [2.922, 7.823, 10.617], [4.114, 5.325, 6.766], [0.811, 6.047, 8.459], [7.326, 1.817, 5.494], [6.903, 8.467, 12.622], [6.023, 8.913, 11.342], [4.157, 1.805, 12.615], [5.881, 8.065, 9.956], [1.43, 6.865, 7.207], [7.148, 1.845, 11.457], [1.761, 5.754, 6.056], [9.398, 3.41, 12.69], [1.219, 4.074, 10.401], [8.563, 4.352, 5.224], [5.307, 6.612, 10.522], [5.712, 1.647, 7.608], [4.722, 8.549, 8.955], [5.797, 2.002, 6.037], [6.45, 9.338, 13.866], [2.737, 7.598, 7.837], [9.898, 2.016, 5.528], [7.824, 2.613, 21.64], [9.298, 9.612, 23.025], [8.864, 6.354, 18.208], [9.299, 2.612, 23.025], [1.46, 7.862, 21.922], [6.489, 7.855, 19.751], [0.093, 4.36, 23.392], [2.573, 6.112, 21.637], [1.179, 5.835, 17.677], [5.294, 6.114, 21.443], [8.152, 0.863, 23.453], [2.901, 4.362, 23.451], [7.822, 6.115, 21.641], [6.065, 9.433, 17.49], [5.144, 2.543, 19.298], [2.616, 4.339, 17.923], [0.093, 7.863, 23.396], [6.496, 4.458, 19.825], [5.293, 9.612, 21.444], [5.222, 9.558, 19.354], [3.924, 0.65, 19.304], [0.025, 5.985, 19.274], [0.047, 2.611, 21.437], [5.341, 0.862, 23.4], [2.575, 2.612, 21.637], [8.153, 7.864, 23.454], [4.047, 2.611, 23.027], [6.438, 0.852, 19.725], [6.71, 0.863, 21.929], [2.9, 0.863, 23.45], [1.273, 2.571, 17.812], [3.985, 4.275, 19.482], [6.712, 4.363, 21.927], [0.185, 10.036, 12.163], [4.969, 6.163, 19.265], [-0.078, 9.745, 19.305], [0.044, 9.611, 21.438], [3.811, 2.478, 17.618], [0.045, 6.113, 21.438], [8.154, 4.365, 23.452], [7.523, 7.845, 17.754], [6.708, 7.864, 21.93], [1.462, 4.36, 21.922], [1.259, 0.881, 19.827], [3.772, 2.195, 15.538], [2.404, 0.889, 18.03], [3.338, 0.098, 16.298], [4.044, 9.612, 23.028], [0.764, 7.857, 19.702], [1.16, 9.809, 17.736], [1.298, 4.361, 19.785], [7.683, 4.525, 18.173], [1.461, 0.863, 21.921], [9.298, 6.113, 23.025], [8.829, 9.195, 18.314], [5.342, 4.362, 23.397], [5.651, 1.202, 15.582], [4.045, 6.111, 23.027], [5.296, 2.611, 21.443], [4.937, 9.928, 15.024], [3.939, 8.038, 19.13], [9.231, 4.207, 19.432], [2.9, 7.862, 23.449], [7.908, 7.948, 15.854], [0.092, 0.863, 23.393], [9.337, 1.088, 18.996], [6.466, 2.89, 17.854], [1.819, 1.985, 14.882], [-0.029, 2.635, 19.356], [2.572, 9.612, 21.638], [7.821, 9.613, 21.641], [5.34, 7.862, 23.402], [8.524, 8.66, 12.292], [4.112, 3.03, 13.704], [1.343, 7.382, 14.427], [3.787, 5.955, 17.651], [7.637, 5.688, 11.265], [5.93, 6.396, 15.261], [6.352, 6.064, 17.733], [7.657, 0.903, 17.234], [2.49, 7.808, 16.925], [3.033, 4.114, 15.879], [7.792, 5.031, 15.311], [7.951, 3.147, 12.014], [2.083, 8.074, 12.669], [9.335, 6.915, 14.305], [5.698, 1.796, 12.148], [1.898, 4.519, 13.878], [4.444, 7.934, 15.325], [0.978, 0.645, 13.691]]}, "run_times": ["melt and quench of 2 cells with the learned potential PET-MAD, 64 runs (162 atoms): 2,187 to 12,971 s each on 4 vCPUs (AMD EPYC, Intel Xeon).", "r²SCAN relaxation, 117 runs (162 atoms): 395 to 4,771 s each on 16 vCPUs (AMD EPYC, Intel Xeon).", "HSE06 single point (162 atoms): 1,364 s on 16 vCPUs (AMD EPYC)."]}